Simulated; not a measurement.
{"series": "On fluorides and fluorinated surfaces, SiBr₄ hands one Br to a metal atom, and leaves with one of the surface's halogen atoms", "what_changes": "the surface", "about": "These values are gathered from the members' own records, and the series may have further members that aren't given here. A pair of members is compared in the methods that have both. The methods disagree on it if two put it in opposite orders, each by more than any stated margin, and it's otherwise too close to tell if one is within that margin. Signs are counted likewise. A percentage is null where the mean size is within the margin. Agreement between methods doesn't show that they're right.", "quantities": [{"quantity": "the barrier from the lowest earlier minimum on the surface to the saddle, in eV", "methods_and_checks": ["A model of a step in thermal atomic layer etching. Materials and reagents are varied systematically, so this pair needn't be a known or workable etch. A star marks what is bound to the surface. Each gas is the one written molecule, though some would condense or form dimers, as those of Al and Ga do strongly. Plane-wave PAW DFT on slabs in the DFT code, with no zero-point terms. A learned potential proposed the structures, r²SCAN+rVV10 converged them, and any other method is a single point on those. This sort missed our check against the temperatures at which chlorosilanes begin to exchange Cl for F on fluoride powders, which tests only an order. Over 14 cases, the path's highest point over the free reagent in r²SCAN+rVV10 put 16 of 22 like pairs (73%) in the measured order, where the mark was 75% and chance gives 50%. No other reagent or sort of surface was tested. Si(CH₃)₄, which doesn't react, lay above SiCl₄ on 5 of the 5 fluorides that have both values, where the mark was 5 of 6. No single step's measured barrier was found. RPBE has no dispersion term, so can put a state that dispersion binds, as it does a large adsorbed molecule, far too high. The methods' agreement is therefore also counted without it. A search with twice the effort and another seed led DFT to a highest saddle or a product over 0.1 eV lower in 8 of 28 repeated cases (by up to 1.19 eV), and to another sort of outcome in 3. On bare oxides alone, it found a lower one in 4 of 7. "], "members": [{"member": "HfF₄(100)", "note": "F* + SiBr₄ → Br* + SiFBr₃. Si goes to a terminal F that isn't bonded to that Hf atom. Its own record lists a doubt.", "r²SCAN+rVV10": 0.79, "HSE06-D3(BJ)": 0.85, "rev-vdW-DF2": 0.87, "RPBE": 1.18, "ωB97M-V": 0.82}, {"member": "InF₃(01-12)", "note": "F* + SiBr₄ → Br* + SiFBr₃. Si goes to a bridging F of the same In atom.", "r²SCAN+rVV10": 0.28, "HSE06-D3(BJ)": 0.33, "rev-vdW-DF2": 0.28, "RPBE": 0.58, "ωB97M-V": 0.28}, {"member": "LaF₃(0001)", "note": "F* + SiBr₄ → Br* + SiFBr₃. Si goes to a bridging F of the same La atom.", "r²SCAN+rVV10": 0.31, "HSE06-D3(BJ)": 0.26, "rev-vdW-DF2": 0.4, "RPBE": 0.65, "ωB97M-V": 0.27}, {"member": "LiF(100)", "note": "F* + SiBr₄ → Br* + SiFBr₃. Si goes to a bridging F of the same Li atom. Its own record lists a doubt. Its saddle is very loose, or another motion's.", "r²SCAN+rVV10": 0.9, "HSE06-D3(BJ)": 0.85, "rev-vdW-DF2": 0.93, "RPBE": 1.03, "ωB97M-V": 0.9}, {"member": "MgF₂(110)", "note": "F* + SiBr₄ → Br* + SiFBr₃. Si goes to a bridging F that isn't bonded to that Mg atom. Once the gas had left, the ligand moved to another atom.", "r²SCAN+rVV10": 0.68, "HSE06-D3(BJ)": 0.7, "rev-vdW-DF2": 0.65, "RPBE": 0.8, "ωB97M-V": 0.66}, {"member": "ScF₃(100) at its fivefold site", "note": "F* + SiBr₄ → Br* + SiFBr₃. Si goes to a terminal F that isn't bonded to that Sc atom.", "r²SCAN+rVV10": 0.23, "HSE06-D3(BJ)": 0.29, "rev-vdW-DF2": 0.26, "RPBE": 0.6, "ωB97M-V": 0.2}, {"member": "ZnF₂(110)", "note": "F* + SiBr₄ → Br* + SiFBr₃. Si goes to a bridging F that isn't bonded to that Zn atom.", "r²SCAN+rVV10": 0.7, "HSE06-D3(BJ)": 0.69, "rev-vdW-DF2": 0.63, "RPBE": 0.69, "ωB97M-V": 0.63}, {"member": "amorphous AlOF", "note": "F* + SiBr₄ → Br* + SiFBr₃. Si goes to a bridging F of the same Al atom. Its starting surface lies 0.2 eV above its lowest form. Its own record lists a doubt. It counts from the gas bound at another site.", "r²SCAN+rVV10": 1.08, "HSE06-D3(BJ)": 1.04, "rev-vdW-DF2": 1.14, "RPBE": 1.85, "ωB97M-V": 1.1}, {"member": "amorphous Al₂O₃ with 7.2 F per nm²", "note": "F* + SiBr₄ → Br* + SiFBr₃. Si goes to a terminal F of the same Al atom. It's on the prepared surface, which can rebuild to a lower form. Its own record lists a doubt.", "r²SCAN+rVV10": 0.73, "HSE06-D3(BJ)": 0.8, "rev-vdW-DF2": 0.71, "RPBE": 0.71, "ωB97M-V": 0.76}, {"member": "amorphous HfF₄", "note": "F* + SiBr₄ → Br* + SiFBr₃. Si goes to a terminal F of the same Hf atom. Its own record lists a doubt.", "r²SCAN+rVV10": 0.79, "HSE06-D3(BJ)": 0.73, "rev-vdW-DF2": 0.68, "RPBE": 0.5, "ωB97M-V": 0.82}, {"member": "amorphous HfO₂ with 6.7 F per nm²", "note": "F* + SiBr₄ → Br* + SiFBr₃. Si goes to a terminal F of the same Hf atom. No path was converged up to one of its minima, so a higher saddle may lie there. The whole face can rebuild to a lower form. Its starting surface lies 0.2 eV above its lowest form. Its own record lists a doubt. It counts from the gas bound at another site.", "r²SCAN+rVV10": 0.84, "HSE06-D3(BJ)": 0.94, "rev-vdW-DF2": 0.85, "RPBE": 0.76, "ωB97M-V": 0.86}, {"member": "fluorinated bixbyite In₂O₃(111), with 3.4 F per nm²", "note": "F* + SiBr₄ → Br* + SiFBr₃. Si goes to a bridging F of the same In atom. No path was converged up to one of its minima, so a higher saddle may lie there. Its own record lists a doubt. It counts from the gas bound at another site.", "HSE06-D3(BJ)": 1.18, "rev-vdW-DF2": 1.04, "RPBE": 1.08, "ωB97M-V": 1.11}, {"member": "fluorinated monoclinic HfO₂(-111), with 18.3 F per nm²", "note": "F* + SiBr₄ → Br* + SiFBr₃. Si goes to a bridging F that isn't bonded to that Hf atom. The path starts after a move of one of the surface's F, whose barrier is unknown. In r²SCAN+rVV10 this path's own products lie 0.4 eV above the saddle. No path was converged up to one of its minima, so a higher saddle may lie there. It's on the prepared surface, which can rebuild to a lower form. Its path ends far above the lowest product."}, {"member": "fluorinated monoclinic ZrO₂(-111), with 18.0 F per nm²", "note": "F* + SiBr₄ → Br* + SiFBr₃. Si goes to a terminal F of the same Zr atom. It's on the prepared surface, which can rebuild to a lower form. The path rises with no saddle."}, {"member": "fluorinated wurtzite ZnO(10-10), with 11.9 F per nm²", "note": "F* + SiBr₄ → Br* + SiFBr₃. Si goes to a bridging F of the same Zn atom. It's on the prepared surface, which can rebuild to a lower form. Its own record lists a doubt.", "r²SCAN+rVV10": 0.38, "HSE06-D3(BJ)": 0.43, "rev-vdW-DF2": 0.44, "RPBE": 0.82, "ωB97M-V": 0.42}, {"member": "fluorinated α-Al₂O₃(0001), with 10.2 F per nm²", "note": "F* + SiBr₄ → Br* + SiFBr₃. Si goes to a terminal F of the same Al atom. It's on the prepared surface, which can rebuild to a lower form. Its own record lists a doubt.", "r²SCAN+rVV10": 0.55, "HSE06-D3(BJ)": 0.54, "rev-vdW-DF2": 0.55, "RPBE": 0.75, "ωB97M-V": 0.57}, {"member": "fluorinated α-Al₂O₃(0001), with 15.3 F per nm²", "note": "F* + SiBr₄ → Br* + SiFBr₃. Si goes to a bridging F of the same Al atom. The path also pulls the metal atom from its site. No path was converged up to one of its minima, so a higher saddle may lie there. Its path ends far above the lowest product."}, {"member": "fluorinated β-Ga₂O₃(010), with 11.6 F per nm²", "note": "F* + SiBr₄ → Br* + SiFBr₃. Si goes to a bridging F of the same Ga atom. It's on the prepared surface, which can rebuild to a lower form. Only a part of the step has a saddle."}, {"member": "α-AlF₃(01-12) at its fivefold site", "note": "F* + SiBr₄ → Br* + SiFBr₃. Si goes to a terminal F that isn't bonded to that Al atom. In r²SCAN+rVV10 this path's own products lie 0.3 eV above the saddle. Once the gas had left, the ligand moved to another atom.", "r²SCAN+rVV10": 0.24, "HSE06-D3(BJ)": 0.25, "rev-vdW-DF2": 0.3, "RPBE": 0.86, "ωB97M-V": 0.15}, {"member": "α-AlF₃(01-12) at its sixfold site", "note": "F* + SiBr₄ → Br* + SiFBr₃. Si goes to a terminal F of the same Al atom. In r²SCAN+rVV10 this path's own products lie 0.3 eV above the saddle. Its path's highest saddle is another motion's."}, {"member": "α-AlF₃(01-12) with one added AlF₃ unit", "note": "F* + SiBr₄ → Br* + SiFBr₃. Si goes to a bridging F of the same Al atom. No path was converged up to one of its minima, so a higher saddle may lie there. In r²SCAN+rVV10 another proposed path, which wasn't followed, has a saddle 0.5 eV lower. Its own record lists a doubt. It counts from the gas bound at another site.", "r²SCAN+rVV10": 1.44, "HSE06-D3(BJ)": 1.41, "rev-vdW-DF2": 1.26, "ωB97M-V": 1.41}, {"member": "β-ZrF₄(-111)", "note": "F* + SiBr₄ → Br* + SiFBr₃. Si goes to a terminal F of the same Zr atom.", "r²SCAN+rVV10": 0.87, "rev-vdW-DF2": 0.93, "RPBE": 1.0, "ωB97M-V": 0.96}, {"member": "β-ZrF₄(100)", "note": "F* + SiBr₄ → Br* + SiFBr₃. Si goes to a terminal F that isn't bonded to that Zr atom. Its own record lists a doubt.", "r²SCAN+rVV10": 0.77, "HSE06-D3(BJ)": 0.84, "rev-vdW-DF2": 0.85, "RPBE": 1.17, "ωB97M-V": 0.81}]}, {"quantity": "the largest rise on the whole way from the reactants to the products, any desorption included, in eV", "methods_and_checks": ["A model of a step in thermal atomic layer etching. Materials and reagents are varied systematically, so this pair needn't be a known or workable etch. A star marks what is bound to the surface. Each gas is the one written molecule, though some would condense or form dimers, as those of Al and Ga do strongly. Plane-wave PAW DFT on slabs in the DFT code, with no zero-point terms. A learned potential proposed the structures, r²SCAN+rVV10 converged them, and any other method is a single point on those. This sort missed our check against the temperatures at which chlorosilanes begin to exchange Cl for F on fluoride powders, which tests only an order. Over 14 cases, the path's highest point over the free reagent in r²SCAN+rVV10 put 16 of 22 like pairs (73%) in the measured order, where the mark was 75% and chance gives 50%. No other reagent or sort of surface was tested. Si(CH₃)₄, which doesn't react, lay above SiCl₄ on 5 of the 5 fluorides that have both values, where the mark was 5 of 6. No single step's measured barrier was found. RPBE has no dispersion term, so can put a state that dispersion binds, as it does a large adsorbed molecule, far too high. The methods' agreement is therefore also counted without it. A search with twice the effort and another seed led DFT to a highest saddle or a product over 0.1 eV lower in 8 of 28 repeated cases (by up to 1.19 eV), and to another sort of outcome in 3. On bare oxides alone, it found a lower one in 4 of 7. "], "members": [{"member": "HfF₄(100)", "note": "F* + SiBr₄ → Br* + SiFBr₃. Si goes to a terminal F that isn't bonded to that Hf atom. Its path ends far above the lowest product."}, {"member": "InF₃(01-12)", "note": "F* + SiBr₄ → Br* + SiFBr₃. Si goes to a bridging F of the same In atom. In r²SCAN+rVV10 it is the leaving molecule's desorption (with any later settling of the surface), after the exchange, from the most strongly bound state that a separate search found, into which no path was calculated. Along the path alone it's 0.28 eV.", "r²SCAN+rVV10": 0.57, "HSE06-D3(BJ)": 0.56, "rev-vdW-DF2": 0.38, "RPBE": 0.94, "ωB97M-V": 0.55}, {"member": "LaF₃(0001)", "note": "F* + SiBr₄ → Br* + SiFBr₃. Si goes to a bridging F of the same La atom.", "r²SCAN+rVV10": 0.67, "HSE06-D3(BJ)": 0.81, "rev-vdW-DF2": 0.51, "RPBE": 0.99, "ωB97M-V": 0.72}, {"member": "LiF(100)", "note": "F* + SiBr₄ → Br* + SiFBr₃. Si goes to a bridging F of the same Li atom. Its own record lists a doubt. Its saddle is very loose, or another motion's.", "r²SCAN+rVV10": 0.9, "HSE06-D3(BJ)": 0.85, "rev-vdW-DF2": 0.93, "RPBE": 1.31, "ωB97M-V": 0.9}, {"member": "MgF₂(110)", "note": "F* + SiBr₄ → Br* + SiFBr₃. Si goes to a bridging F that isn't bonded to that Mg atom. Once the gas had left, the ligand moved to another atom. In r²SCAN+rVV10 it is the leaving molecule's desorption (with any later settling of the surface), after the exchange, from the most strongly bound state that a separate search found, into which no path was calculated. Along the path alone it's 0.68 eV.", "HSE06-D3(BJ)": 1.12, "rev-vdW-DF2": 0.83, "RPBE": 1.05, "ωB97M-V": 1.0}, {"member": "ScF₃(100) at its fivefold site", "note": "F* + SiBr₄ → Br* + SiFBr₃. Si goes to a terminal F that isn't bonded to that Sc atom. In r²SCAN+rVV10 it is the leaving molecule's desorption (with any later settling of the surface), after the exchange, from the most strongly bound state that a separate search found, into which no path was calculated. Along the path alone it's 0.41 eV.", "r²SCAN+rVV10": 0.82, "HSE06-D3(BJ)": 0.85, "rev-vdW-DF2": 0.62, "RPBE": 0.89, "ωB97M-V": 0.82}, {"member": "ZnF₂(110)", "note": "F* + SiBr₄ → Br* + SiFBr₃. Si goes to a bridging F that isn't bonded to that Zn atom. In r²SCAN+rVV10 it is the leaving molecule's desorption (with any later settling of the surface), after the exchange, from the most strongly bound state that a separate search found, into which no path was calculated. Along the path alone it's 0.70 eV.", "r²SCAN+rVV10": 0.9, "HSE06-D3(BJ)": 0.86, "rev-vdW-DF2": 0.65, "RPBE": 1.05, "ωB97M-V": 0.84}, {"member": "amorphous AlOF", "note": "F* + SiBr₄ → Br* + SiFBr₃. Si goes to a bridging F of the same Al atom. Its starting surface lies 0.2 eV above its lowest form. Its own record lists a doubt. It counts from the gas bound at another site.", "r²SCAN+rVV10": 1.08, "HSE06-D3(BJ)": 1.04, "rev-vdW-DF2": 1.14, "RPBE": 1.96, "ωB97M-V": 1.1}, {"member": "amorphous Al₂O₃ with 7.2 F per nm²", "note": "F* + SiBr₄ → Br* + SiFBr₃. Si goes to a terminal F of the same Al atom. It's on the prepared surface, which can rebuild to a lower form. Its own record lists a doubt.", "r²SCAN+rVV10": 0.73, "HSE06-D3(BJ)": 0.8, "rev-vdW-DF2": 0.71, "RPBE": 0.9, "ωB97M-V": 0.76}, {"member": "amorphous HfF₄", "note": "F* + SiBr₄ → Br* + SiFBr₃. Si goes to a terminal F of the same Hf atom. Its own record lists a doubt.", "r²SCAN+rVV10": 0.79, "HSE06-D3(BJ)": 0.73, "rev-vdW-DF2": 0.68, "RPBE": 1.22, "ωB97M-V": 0.82}, {"member": "amorphous HfO₂ with 6.7 F per nm²", "note": "F* + SiBr₄ → Br* + SiFBr₃. Si goes to a terminal F of the same Hf atom. No path was converged up to one of its minima, so a higher saddle may lie there. The whole face can rebuild to a lower form. Its starting surface lies 0.2 eV above its lowest form. Its own record lists a doubt. It counts from the gas bound at another site.", "r²SCAN+rVV10": 0.84, "HSE06-D3(BJ)": 0.94, "rev-vdW-DF2": 0.85, "RPBE": 1.13, "ωB97M-V": 0.86}, {"member": "fluorinated bixbyite In₂O₃(111), with 3.4 F per nm²", "note": "F* + SiBr₄ → Br* + SiFBr₃. Si goes to a bridging F of the same In atom. No path was converged up to one of its minima, so a higher saddle may lie there. Its own record lists a doubt. It counts from the gas bound at another site.", "HSE06-D3(BJ)": 1.18, "rev-vdW-DF2": 1.04, "RPBE": 1.66, "ωB97M-V": 1.11}, {"member": "fluorinated monoclinic HfO₂(-111), with 18.3 F per nm²", "note": "F* + SiBr₄ → Br* + SiFBr₃. Si goes to a bridging F that isn't bonded to that Hf atom. The path starts after a move of one of the surface's F, whose barrier is unknown. In r²SCAN+rVV10 this path's own products lie 0.4 eV above the saddle. No path was converged up to one of its minima, so a higher saddle may lie there. It's on the prepared surface, which can rebuild to a lower form. Its path ends far above the lowest product."}, {"member": "fluorinated monoclinic ZrO₂(-111), with 18.0 F per nm²", "note": "F* + SiBr₄ → Br* + SiFBr₃. Si goes to a terminal F of the same Zr atom. It's on the prepared surface, which can rebuild to a lower form. Its path ends far above the lowest product."}, {"member": "fluorinated wurtzite ZnO(10-10), with 11.9 F per nm²", "note": "F* + SiBr₄ → Br* + SiFBr₃. Si goes to a bridging F of the same Zn atom. It's on the prepared surface, which can rebuild to a lower form. Its rise runs up to a product that has a lower form."}, {"member": "fluorinated α-Al₂O₃(0001), with 10.2 F per nm²", "note": "F* + SiBr₄ → Br* + SiFBr₃. Si goes to a terminal F of the same Al atom. It's on the prepared surface, which can rebuild to a lower form. Its own record lists a doubt.", "r²SCAN+rVV10": 0.55, "HSE06-D3(BJ)": 0.61, "rev-vdW-DF2": 0.55, "RPBE": 1.35, "ωB97M-V": 0.57}, {"member": "fluorinated α-Al₂O₃(0001), with 15.3 F per nm²", "note": "F* + SiBr₄ → Br* + SiFBr₃. Si goes to a bridging F of the same Al atom. The path also pulls the metal atom from its site. No path was converged up to one of its minima, so a higher saddle may lie there. Its path ends far above the lowest product."}, {"member": "fluorinated β-Ga₂O₃(010), with 11.6 F per nm²", "note": "F* + SiBr₄ → Br* + SiFBr₃. Si goes to a bridging F of the same Ga atom. Only a part of the step has a saddle, so this path may rise further. It's on the prepared surface, which can rebuild to a lower form. In r²SCAN+rVV10 it is the leaving molecule's desorption (with any later settling of the surface), after the exchange, from the most strongly bound state that a separate search found, into which no path was calculated. Along the path alone it's 0.70 eV. Its own record lists a doubt.", "r²SCAN+rVV10": 0.82, "HSE06-D3(BJ)": 0.8, "rev-vdW-DF2": 0.66, "RPBE": 1.32, "ωB97M-V": 0.81}, {"member": "α-AlF₃(01-12) at its fivefold site", "note": "F* + SiBr₄ → Br* + SiFBr₃. Si goes to a terminal F that isn't bonded to that Al atom. In r²SCAN+rVV10 this path's own products lie 0.3 eV above the saddle. Once the gas had left, the ligand moved to another atom. In r²SCAN+rVV10 it is the leaving molecule's desorption (with any later settling of the surface), after the exchange, from the most strongly bound state that a separate search found, into which no path was calculated. Along the path alone it's 0.58 eV.", "r²SCAN+rVV10": 1.08, "HSE06-D3(BJ)": 1.04, "rev-vdW-DF2": 0.85, "RPBE": 1.24, "ωB97M-V": 1.09}, {"member": "α-AlF₃(01-12) at its sixfold site", "note": "F* + SiBr₄ → Br* + SiFBr₃. Si goes to a terminal F of the same Al atom. In r²SCAN+rVV10 this path's own products lie 0.3 eV above the saddle. Its path's highest saddle is another motion's. In r²SCAN+rVV10 it is the leaving molecule's desorption (with any later settling of the surface), after the exchange, from the most strongly bound state that a separate search found, into which no path was calculated. Along the path alone it's 0.65 eV. Its own record lists a doubt.", "r²SCAN+rVV10": 1.21, "HSE06-D3(BJ)": 1.16, "rev-vdW-DF2": 0.97, "RPBE": 1.23, "ωB97M-V": 1.2}, {"member": "α-AlF₃(01-12) with one added AlF₃ unit", "note": "F* + SiBr₄ → Br* + SiFBr₃. Si goes to a bridging F of the same Al atom. No path was converged up to one of its minima, so a higher saddle may lie there. In r²SCAN+rVV10 another proposed path, which wasn't followed, has a saddle 0.5 eV lower. Its own record lists a doubt. It counts from the gas bound at another site.", "r²SCAN+rVV10": 1.44, "HSE06-D3(BJ)": 1.41, "rev-vdW-DF2": 1.26, "RPBE": 1.34, "ωB97M-V": 1.41}, {"member": "β-ZrF₄(-111)", "note": "F* + SiBr₄ → Br* + SiFBr₃. Si goes to a terminal F of the same Zr atom.", "r²SCAN+rVV10": 0.87, "rev-vdW-DF2": 0.93, "RPBE": 1.4, "ωB97M-V": 0.96}, {"member": "β-ZrF₄(100)", "note": "F* + SiBr₄ → Br* + SiFBr₃. Si goes to a terminal F that isn't bonded to that Zr atom. Its own record lists a doubt.", "r²SCAN+rVV10": 0.77, "HSE06-D3(BJ)": 0.84, "rev-vdW-DF2": 0.85, "RPBE": 1.88, "ωB97M-V": 0.81}]}, {"quantity": "the saddle's energy from the gas, in eV", "methods_and_checks": ["A model of a step in thermal atomic layer etching. Materials and reagents are varied systematically, so this pair needn't be a known or workable etch. A star marks what is bound to the surface. Each gas is the one written molecule, though some would condense or form dimers, as those of Al and Ga do strongly. Plane-wave PAW DFT on slabs in the DFT code, with no zero-point terms. A learned potential proposed the structures, r²SCAN+rVV10 converged them, and any other method is a single point on those. This sort missed our check against the temperatures at which chlorosilanes begin to exchange Cl for F on fluoride powders, which tests only an order. Over 14 cases, the path's highest point over the free reagent in r²SCAN+rVV10 put 16 of 22 like pairs (73%) in the measured order, where the mark was 75% and chance gives 50%. No other reagent or sort of surface was tested. Si(CH₃)₄, which doesn't react, lay above SiCl₄ on 5 of the 5 fluorides that have both values, where the mark was 5 of 6. No single step's measured barrier was found. RPBE has no dispersion term, so can put a state that dispersion binds, as it does a large adsorbed molecule, far too high. The methods' agreement is therefore also counted without it. A search with twice the effort and another seed led DFT to a highest saddle or a product over 0.1 eV lower in 8 of 28 repeated cases (by up to 1.19 eV), and to another sort of outcome in 3. On bare oxides alone, it found a lower one in 4 of 7. "], "members": [{"member": "HfF₄(100)", "note": "F* + SiBr₄ → Br* + SiFBr₃. Si goes to a terminal F that isn't bonded to that Hf atom. Its own record lists a doubt.", "r²SCAN+rVV10": 0.17, "HSE06-D3(BJ)": 0.23, "rev-vdW-DF2": 0.49, "RPBE": 1.87, "ωB97M-V": 0.18}, {"member": "InF₃(01-12)", "note": "F* + SiBr₄ → Br* + SiFBr₃. Si goes to a bridging F of the same In atom.", "r²SCAN+rVV10": -0.23, "HSE06-D3(BJ)": -0.23, "rev-vdW-DF2": -0.09, "RPBE": 0.94, "ωB97M-V": -0.21}, {"member": "LaF₃(0001)", "note": "F* + SiBr₄ → Br* + SiFBr₃. Si goes to a bridging F of the same La atom.", "r²SCAN+rVV10": -0.36, "HSE06-D3(BJ)": -0.6, "rev-vdW-DF2": -0.11, "RPBE": 0.99, "ωB97M-V": -0.43}, {"member": "LiF(100)", "note": "F* + SiBr₄ → Br* + SiFBr₃. Si goes to a bridging F of the same Li atom. Its own record lists a doubt. Its saddle is very loose, or another motion's.", "r²SCAN+rVV10": 0.45, "HSE06-D3(BJ)": 0.06, "rev-vdW-DF2": 0.59, "RPBE": 1.31, "ωB97M-V": 0.46}, {"member": "MgF₂(110)", "note": "F* + SiBr₄ → Br* + SiFBr₃. Si goes to a bridging F that isn't bonded to that Mg atom. Once the gas had left, the ligand moved to another atom.", "r²SCAN+rVV10": -0.09, "HSE06-D3(BJ)": -0.22, "rev-vdW-DF2": 0.05, "RPBE": 1.05, "ωB97M-V": -0.1}, {"member": "ScF₃(100) at its fivefold site", "note": "F* + SiBr₄ → Br* + SiFBr₃. Si goes to a terminal F that isn't bonded to that Sc atom.", "r²SCAN+rVV10": -0.49, "HSE06-D3(BJ)": -0.5, "rev-vdW-DF2": -0.29, "RPBE": 0.89, "ωB97M-V": -0.52}, {"member": "ZnF₂(110)", "note": "F* + SiBr₄ → Br* + SiFBr₃. Si goes to a bridging F that isn't bonded to that Zn atom.", "r²SCAN+rVV10": -0.25, "HSE06-D3(BJ)": -0.23, "rev-vdW-DF2": -0.08, "RPBE": 1.05, "ωB97M-V": -0.23}, {"member": "amorphous AlOF", "note": "F* + SiBr₄ → Br* + SiFBr₃. Si goes to a bridging F of the same Al atom. Its starting surface lies 0.2 eV above its lowest form. Its own record lists a doubt.", "r²SCAN+rVV10": 0.42, "HSE06-D3(BJ)": 0.27, "rev-vdW-DF2": 0.58, "RPBE": 1.96, "ωB97M-V": 0.42}, {"member": "amorphous Al₂O₃ with 7.2 F per nm²", "note": "F* + SiBr₄ → Br* + SiFBr₃. Si goes to a terminal F of the same Al atom. It's on the prepared surface, which can rebuild to a lower form. Its own record lists a doubt.", "r²SCAN+rVV10": 0.06, "HSE06-D3(BJ)": -0.06, "rev-vdW-DF2": 0.15, "RPBE": 0.9, "ωB97M-V": 0.05}, {"member": "amorphous HfF₄", "note": "F* + SiBr₄ → Br* + SiFBr₃. Si goes to a terminal F of the same Hf atom. Its own record lists a doubt.", "r²SCAN+rVV10": 0.11, "HSE06-D3(BJ)": 0.07, "rev-vdW-DF2": 0.27, "RPBE": 1.22, "ωB97M-V": 0.15}, {"member": "amorphous HfO₂ with 6.7 F per nm²", "note": "F* + SiBr₄ → Br* + SiFBr₃. Si goes to a terminal F of the same Hf atom. No path was converged up to one of its minima, so a higher saddle may lie there. The whole face can rebuild to a lower form. Its starting surface lies 0.2 eV above its lowest form. Its own record lists a doubt.", "r²SCAN+rVV10": 0.05, "HSE06-D3(BJ)": -0.03, "rev-vdW-DF2": 0.25, "RPBE": 1.13, "ωB97M-V": 0.03}, {"member": "fluorinated bixbyite In₂O₃(111), with 3.4 F per nm²", "note": "F* + SiBr₄ → Br* + SiFBr₃. Si goes to a bridging F of the same In atom. No path was converged up to one of its minima, so a higher saddle may lie there. Its own record lists a doubt.", "r²SCAN+rVV10": 0.15, "HSE06-D3(BJ)": -0.04, "rev-vdW-DF2": 0.35, "RPBE": 1.66, "ωB97M-V": 0.11}, {"member": "fluorinated monoclinic HfO₂(-111), with 18.3 F per nm²", "note": "F* + SiBr₄ → Br* + SiFBr₃. Si goes to a bridging F that isn't bonded to that Hf atom. The path starts after a move of one of the surface's F, whose barrier is unknown. In r²SCAN+rVV10 this path's own products lie 0.4 eV above the saddle. No path was converged up to one of its minima, so a higher saddle may lie there. It's on the prepared surface, which can rebuild to a lower form. Its path ends far above the lowest product."}, {"member": "fluorinated monoclinic ZrO₂(-111), with 18.0 F per nm²", "note": "F* + SiBr₄ → Br* + SiFBr₃. Si goes to a terminal F of the same Zr atom. It's on the prepared surface, which can rebuild to a lower form. The path rises with no saddle."}, {"member": "fluorinated wurtzite ZnO(10-10), with 11.9 F per nm²", "note": "F* + SiBr₄ → Br* + SiFBr₃. Si goes to a bridging F of the same Zn atom. It's on the prepared surface, which can rebuild to a lower form. Its own record lists a doubt.", "r²SCAN+rVV10": -0.22, "HSE06-D3(BJ)": -0.24, "rev-vdW-DF2": 0.03, "RPBE": 1.28, "ωB97M-V": -0.17}, {"member": "fluorinated α-Al₂O₃(0001), with 10.2 F per nm²", "note": "F* + SiBr₄ → Br* + SiFBr₃. Si goes to a terminal F of the same Al atom. It's on the prepared surface, which can rebuild to a lower form. Its own record lists a doubt.", "r²SCAN+rVV10": 0.14, "HSE06-D3(BJ)": 0.05, "rev-vdW-DF2": 0.29, "RPBE": 1.35, "ωB97M-V": 0.14}, {"member": "fluorinated α-Al₂O₃(0001), with 15.3 F per nm²", "note": "F* + SiBr₄ → Br* + SiFBr₃. Si goes to a bridging F of the same Al atom. The path also pulls the metal atom from its site. No path was converged up to one of its minima, so a higher saddle may lie there. Its path ends far above the lowest product."}, {"member": "fluorinated β-Ga₂O₃(010), with 11.6 F per nm²", "note": "F* + SiBr₄ → Br* + SiFBr₃. Si goes to a bridging F of the same Ga atom. It's on the prepared surface, which can rebuild to a lower form. Only a part of the step has a saddle."}, {"member": "α-AlF₃(01-12) at its fivefold site", "note": "F* + SiBr₄ → Br* + SiFBr₃. Si goes to a terminal F that isn't bonded to that Al atom. In r²SCAN+rVV10 this path's own products lie 0.3 eV above the saddle. Once the gas had left, the ligand moved to another atom.", "r²SCAN+rVV10": -0.51, "HSE06-D3(BJ)": -0.41, "rev-vdW-DF2": -0.19, "RPBE": 1.24, "ωB97M-V": -0.54}, {"member": "α-AlF₃(01-12) at its sixfold site", "note": "F* + SiBr₄ → Br* + SiFBr₃. Si goes to a terminal F of the same Al atom. In r²SCAN+rVV10 this path's own products lie 0.3 eV above the saddle. Its path's highest saddle is another motion's."}, {"member": "α-AlF₃(01-12) with one added AlF₃ unit", "note": "F* + SiBr₄ → Br* + SiFBr₃. Si goes to a bridging F of the same Al atom. No path was converged up to one of its minima, so a higher saddle may lie there. In r²SCAN+rVV10 another proposed path, which wasn't followed, has a saddle 0.5 eV lower. Its own record lists a doubt.", "r²SCAN+rVV10": 0.72, "HSE06-D3(BJ)": 0.65, "rev-vdW-DF2": 0.69, "RPBE": 1.34, "ωB97M-V": 0.69}, {"member": "β-ZrF₄(-111)", "note": "F* + SiBr₄ → Br* + SiFBr₃. Si goes to a terminal F of the same Zr atom.", "r²SCAN+rVV10": 0.36, "HSE06-D3(BJ)": 0.36, "rev-vdW-DF2": 0.54, "RPBE": 1.4, "ωB97M-V": 0.42}, {"member": "β-ZrF₄(100)", "note": "F* + SiBr₄ → Br* + SiFBr₃. Si goes to a terminal F that isn't bonded to that Zr atom. Its own record lists a doubt.", "r²SCAN+rVV10": 0.2, "HSE06-D3(BJ)": 0.22, "rev-vdW-DF2": 0.5, "RPBE": 1.88, "ωB97M-V": 0.21}], "agreement": {"margin": 0.03, "all methods but RPBE": {"on_each_member's_sign": {"agree": 13, "disagree": 3, "too_close_to_tell": 2}, "on_each_pair's_order": {"agree": 124, "disagree": 9, "too_close_to_tell": 20}}, "all methods": {"on_each_member's_sign": {"agree": 8, "disagree": 9, "too_close_to_tell": 1}, "on_each_pair's_order": {"agree": 98, "disagree": 33, "too_close_to_tell": 22}}, "HSE06-D3(BJ) against r²SCAN+rVV10": {"on_each_member's_sign": {"agree": 15, "disagree": 2, "too_close_to_tell": 1}, "on_each_pair's_order": {"agree": 128, "disagree": 7, "too_close_to_tell": 18}, "mean_difference": -0.0739, "mean_absolute_difference_as_percent_of_the_mean_size": 34.7, "mean_absolute_difference_in_changes_between_members_as_percent_of_their_mean_size": 33.4}, "rev-vdW-DF2 against r²SCAN+rVV10": {"on_each_member's_sign": {"agree": 16, "disagree": 1, "too_close_to_tell": 1}, "on_each_pair's_order": {"agree": 138, "disagree": 0, "too_close_to_tell": 15}, "mean_difference": 0.186, "mean_absolute_difference_as_percent_of_the_mean_size": 68.3, "mean_absolute_difference_in_changes_between_members_as_percent_of_their_mean_size": 23.9}, "ωB97M-V against r²SCAN+rVV10": {"on_each_member's_sign": {"agree": 17, "disagree": 0, "too_close_to_tell": 1}, "on_each_pair's_order": {"agree": 139, "disagree": 1, "too_close_to_tell": 13}, "mean_difference": -0.00111, "mean_absolute_difference_as_percent_of_the_mean_size": 9.2, "mean_absolute_difference_in_changes_between_members_as_percent_of_their_mean_size": 9.7}, "RPBE against r²SCAN+rVV10": {"on_each_member's_sign": {"agree": 11, "disagree": 7}, "on_each_pair's_order": {"agree": 108, "disagree": 28, "too_close_to_tell": 17}, "mean_difference": 1.27, "mean_absolute_difference_as_percent_of_the_mean_size": 457.4, "mean_absolute_difference_in_changes_between_members_as_percent_of_their_mean_size": 94.5}}}, {"quantity": "the adsorption energy, in eV", "methods_and_checks": ["A model of a step in thermal atomic layer etching. Materials and reagents are varied systematically, so this pair needn't be a known or workable etch. A star marks what is bound to the surface. Each gas is the one written molecule, though some would condense or form dimers, as those of Al and Ga do strongly. Plane-wave PAW DFT on slabs in the DFT code, with no zero-point terms. A learned potential proposed the structures, r²SCAN+rVV10 converged them, and any other method is a single point on those. This sort missed our check against the temperatures at which chlorosilanes begin to exchange Cl for F on fluoride powders, which tests only an order. Over 14 cases, the path's highest point over the free reagent in r²SCAN+rVV10 put 16 of 22 like pairs (73%) in the measured order, where the mark was 75% and chance gives 50%. No other reagent or sort of surface was tested. Si(CH₃)₄, which doesn't react, lay above SiCl₄ on 5 of the 5 fluorides that have both values, where the mark was 5 of 6. No single step's measured barrier was found. RPBE has no dispersion term, so can put a state that dispersion binds, as it does a large adsorbed molecule, far too high. The methods' agreement is therefore also counted without it. A search with twice the effort and another seed led DFT to a highest saddle or a product over 0.1 eV lower in 8 of 28 repeated cases (by up to 1.19 eV), and to another sort of outcome in 3. On bare oxides alone, it found a lower one in 4 of 7. "], "members": [{"member": "HfF₄(100)", "note": "F* + SiBr₄ → Br* + SiFBr₃. Its own record lists a doubt.", "r²SCAN+rVV10": -0.62, "HSE06-D3(BJ)": -0.63, "rev-vdW-DF2": -0.38, "RPBE": 0.69, "ωB97M-V": -0.64}, {"member": "InF₃(01-12)", "note": "F* + SiBr₄ → Br* + SiFBr₃.", "r²SCAN+rVV10": -0.5, "HSE06-D3(BJ)": -0.55, "rev-vdW-DF2": -0.38, "RPBE": 0.36, "ωB97M-V": -0.49}, {"member": "LaF₃(0001)", "note": "F* + SiBr₄ → Br* + SiFBr₃.", "r²SCAN+rVV10": -0.67, "HSE06-D3(BJ)": -0.86, "rev-vdW-DF2": -0.52, "RPBE": 0.34, "ωB97M-V": -0.71}, {"member": "LiF(100)", "note": "F* + SiBr₄ → Br* + SiFBr₃. Its own record lists a doubt.", "r²SCAN+rVV10": -0.45, "HSE06-D3(BJ)": -0.79, "rev-vdW-DF2": -0.34, "RPBE": 0.29, "ωB97M-V": -0.45}, {"member": "MgF₂(110)", "note": "F* + SiBr₄ → Br* + SiFBr₃. Once the gas had left, the ligand moved to another atom.", "r²SCAN+rVV10": -0.77, "HSE06-D3(BJ)": -0.92, "rev-vdW-DF2": -0.6, "RPBE": 0.25, "ωB97M-V": -0.76}, {"member": "ScF₃(100) at its fivefold site", "note": "F* + SiBr₄ → Br* + SiFBr₃. The gas is bound as an adduct, by its Si to the surface's F.", "r²SCAN+rVV10": -0.75, "HSE06-D3(BJ)": -0.69, "rev-vdW-DF2": -0.41, "RPBE": 0.85, "ωB97M-V": -0.76}, {"member": "ZnF₂(110)", "note": "F* + SiBr₄ → Br* + SiFBr₃.", "r²SCAN+rVV10": -0.94, "HSE06-D3(BJ)": -0.92, "rev-vdW-DF2": -0.71, "RPBE": 0.36, "ωB97M-V": -0.86}, {"member": "amorphous AlOF", "note": "F* + SiBr₄ → Br* + SiFBr₃. Its starting surface lies 0.2 eV above its lowest form. Its own record lists a doubt.", "r²SCAN+rVV10": -0.66, "HSE06-D3(BJ)": -0.77, "rev-vdW-DF2": -0.55, "RPBE": 0.12, "ωB97M-V": -0.68}, {"member": "amorphous Al₂O₃ with 7.2 F per nm²", "note": "F* + SiBr₄ → Br* + SiFBr₃. It's on the prepared surface, which can rebuild to a lower form. Its own record lists a doubt.", "r²SCAN+rVV10": -0.66, "HSE06-D3(BJ)": -0.85, "rev-vdW-DF2": -0.56, "RPBE": 0.19, "ωB97M-V": -0.71}, {"member": "amorphous HfF₄", "note": "F* + SiBr₄ → Br* + SiFBr₃. Its own record lists a doubt.", "r²SCAN+rVV10": -0.68, "HSE06-D3(BJ)": -0.66, "rev-vdW-DF2": -0.41, "RPBE": 0.72, "ωB97M-V": -0.67}, {"member": "amorphous HfO₂ with 6.7 F per nm²", "note": "F* + SiBr₄ → Br* + SiFBr₃. The whole face can rebuild to a lower form. Its starting surface lies 0.2 eV above its lowest form. Its own record lists a doubt.", "r²SCAN+rVV10": -0.79, "HSE06-D3(BJ)": -0.96, "rev-vdW-DF2": -0.59, "RPBE": 0.37, "ωB97M-V": -0.83}, {"member": "fluorinated bixbyite In₂O₃(111), with 3.4 F per nm²", "note": "F* + SiBr₄ → Br* + SiFBr₃. The gas is bound as an adduct, by its Si to the surface's F. Its own record lists a doubt.", "HSE06-D3(BJ)": -1.22, "rev-vdW-DF2": -0.7, "RPBE": 0.57, "ωB97M-V": -1.0}, {"member": "fluorinated monoclinic HfO₂(-111), with 18.3 F per nm²", "note": "F* + SiBr₄ → Br* + SiFBr₃. It's on the prepared surface, which can rebuild to a lower form. Its own record lists a doubt.", "r²SCAN+rVV10": -0.51, "HSE06-D3(BJ)": -0.7, "rev-vdW-DF2": -0.38, "RPBE": 0.37, "ωB97M-V": -0.56}, {"member": "fluorinated monoclinic ZrO₂(-111), with 18.0 F per nm²", "note": "F* + SiBr₄ → Br* + SiFBr₃. It's on the prepared surface, which can rebuild to a lower form. Its own record lists a doubt.", "r²SCAN+rVV10": -0.51, "HSE06-D3(BJ)": -0.71, "rev-vdW-DF2": -0.39, "RPBE": 0.39, "ωB97M-V": -0.56}, {"member": "fluorinated wurtzite ZnO(10-10), with 11.9 F per nm²", "note": "F* + SiBr₄ → Br* + SiFBr₃. It's on the prepared surface, which can rebuild to a lower form. Its own record lists a doubt.", "r²SCAN+rVV10": -0.6, "HSE06-D3(BJ)": -0.67, "rev-vdW-DF2": -0.42, "RPBE": 0.46, "ωB97M-V": -0.6}, {"member": "fluorinated α-Al₂O₃(0001), with 10.2 F per nm²", "note": "F* + SiBr₄ → Br* + SiFBr₃. It's on the prepared surface, which can rebuild to a lower form. Its own record lists a doubt.", "r²SCAN+rVV10": -0.41, "HSE06-D3(BJ)": -0.5, "rev-vdW-DF2": -0.26, "RPBE": 0.59, "ωB97M-V": -0.43}, {"member": "fluorinated α-Al₂O₃(0001), with 15.3 F per nm²", "note": "F* + SiBr₄ → Br* + SiFBr₃. Its own record lists a doubt.", "r²SCAN+rVV10": -0.36, "HSE06-D3(BJ)": -0.55, "rev-vdW-DF2": -0.31, "RPBE": 0.19, "ωB97M-V": -0.39}, {"member": "fluorinated β-Ga₂O₃(010), with 11.6 F per nm²", "note": "F* + SiBr₄ → Br* + SiFBr₃. The gas is bound as an adduct, by its Si to the surface's F. It's on the prepared surface, which can rebuild to a lower form. Its own record lists a doubt.", "r²SCAN+rVV10": -0.93, "HSE06-D3(BJ)": -0.95, "rev-vdW-DF2": -0.68, "RPBE": 0.63, "ωB97M-V": -0.86}, {"member": "α-AlF₃(01-12) at its fivefold site", "note": "F* + SiBr₄ → Br* + SiFBr₃. The gas is bound as an adduct, by its Si to the surface's F. Once the gas had left, the ligand moved to another atom.", "r²SCAN+rVV10": -0.75, "HSE06-D3(BJ)": -0.66, "rev-vdW-DF2": -0.46, "RPBE": 0.94, "ωB97M-V": -0.69}, {"member": "α-AlF₃(01-12) at its sixfold site", "note": "F* + SiBr₄ → Br* + SiFBr₃. The gas is bound as an adduct, by its Si to the surface's F. Its own record lists a doubt.", "r²SCAN+rVV10": -0.75, "HSE06-D3(BJ)": -0.66, "rev-vdW-DF2": -0.46, "RPBE": 0.94, "ωB97M-V": -0.69}, {"member": "α-AlF₃(01-12) with one added AlF₃ unit", "note": "F* + SiBr₄ → Br* + SiFBr₃. Its own record lists a doubt.", "r²SCAN+rVV10": -0.72, "HSE06-D3(BJ)": -0.76, "rev-vdW-DF2": -0.57, "RPBE": 0.33, "ωB97M-V": -0.72}, {"member": "β-ZrF₄(-111)", "note": "F* + SiBr₄ → Br* + SiFBr₃.", "r²SCAN+rVV10": -0.51, "HSE06-D3(BJ)": -0.65, "rev-vdW-DF2": -0.4, "RPBE": 0.4, "ωB97M-V": -0.54}, {"member": "β-ZrF₄(100)", "note": "F* + SiBr₄ → Br* + SiFBr₃. Its own record lists a doubt.", "r²SCAN+rVV10": -0.58, "HSE06-D3(BJ)": -0.61, "rev-vdW-DF2": -0.35, "RPBE": 0.7, "ωB97M-V": -0.59}]}, {"quantity": "the reaction energy, in eV", "methods_and_checks": ["A model of a step in thermal atomic layer etching. Materials and reagents are varied systematically, so this pair needn't be a known or workable etch. A star marks what is bound to the surface. Each gas is the one written molecule, though some would condense or form dimers, as those of Al and Ga do strongly. Plane-wave PAW DFT on slabs in the DFT code, with no zero-point terms. A learned potential proposed the structures, r²SCAN+rVV10 converged them, and any other method is a single point on those. This sort missed our check against the temperatures at which chlorosilanes begin to exchange Cl for F on fluoride powders, which tests only an order. Over 14 cases, the path's highest point over the free reagent in r²SCAN+rVV10 put 16 of 22 like pairs (73%) in the measured order, where the mark was 75% and chance gives 50%. No other reagent or sort of surface was tested. Si(CH₃)₄, which doesn't react, lay above SiCl₄ on 5 of the 5 fluorides that have both values, where the mark was 5 of 6. No single step's measured barrier was found. RPBE has no dispersion term, so can put a state that dispersion binds, as it does a large adsorbed molecule, far too high. The methods' agreement is therefore also counted without it. A search with twice the effort and another seed led DFT to a highest saddle or a product over 0.1 eV lower in 8 of 28 repeated cases (by up to 1.19 eV), and to another sort of outcome in 3. On bare oxides alone, it found a lower one in 4 of 7. "], "members": [{"member": "HfF₄(100)", "note": "F* + SiBr₄ → Br* + SiFBr₃. The surface after is in the lowest form that was found with the ligand on that atom, and not the path's own. Its own record lists a doubt.", "r²SCAN+rVV10": -0.31, "rev-vdW-DF2": -0.21, "RPBE": -0.06, "HSE06-D3(BJ)": -0.28, "ωB97M-V": -0.3}, {"member": "InF₃(01-12)", "note": "F* + SiBr₄ → Br* + SiFBr₃.", "r²SCAN+rVV10": -1.05, "HSE06-D3(BJ)": -1.07, "rev-vdW-DF2": -1.02, "RPBE": -0.83, "ωB97M-V": -1.04}, {"member": "LaF₃(0001)", "note": "F* + SiBr₄ → Br* + SiFBr₃.", "r²SCAN+rVV10": -0.78, "HSE06-D3(BJ)": -0.83, "rev-vdW-DF2": -0.63, "RPBE": -0.41, "ωB97M-V": -0.83}, {"member": "LiF(100)", "note": "F* + SiBr₄ → Br* + SiFBr₃. Its own record lists a doubt.", "r²SCAN+rVV10": -0.22, "HSE06-D3(BJ)": -0.34, "rev-vdW-DF2": -0.07, "RPBE": 0.02, "ωB97M-V": -0.26}, {"member": "MgF₂(110)", "note": "F* + SiBr₄ → Br* + SiFBr₃. Once the gas had left, the ligand moved to another atom. A first search with the ligand held on the reacting atom put it 0.6 eV higher in r²SCAN+rVV10.", "r²SCAN+rVV10": -0.16, "HSE06-D3(BJ)": -0.19, "rev-vdW-DF2": 0.0, "RPBE": 0.16, "ωB97M-V": -0.18}, {"member": "ScF₃(100) at its fivefold site", "note": "F* + SiBr₄ → Br* + SiFBr₃.", "r²SCAN+rVV10": -0.58, "HSE06-D3(BJ)": -0.48, "rev-vdW-DF2": -0.4, "RPBE": -0.17, "ωB97M-V": -0.62}, {"member": "ZnF₂(110)", "note": "F* + SiBr₄ → Br* + SiFBr₃.", "r²SCAN+rVV10": -0.96, "HSE06-D3(BJ)": -0.91, "rev-vdW-DF2": -0.92, "RPBE": -0.65, "ωB97M-V": -0.98}, {"member": "amorphous AlOF", "note": "F* + SiBr₄ → Br* + SiFBr₃. The surfaces before and after are each in the lowest form that was found with the ligand on that atom, and not the path's own. In that form, 1 of the surface's own O has changed site. That state's energy includes this, on which the methods can differ much. Any moves count from a rebuilt surface, 0.21 eV below the prepared one in r²SCAN+rVV10, in which the Al atom has 4 F and 2 O as neighbours. An O and an F have also traded sites about 5 Å from that atom, which gives 0.05 eV of that gain. Its own record lists a doubt.", "r²SCAN+rVV10": -0.27, "rev-vdW-DF2": -0.15, "RPBE": 0.0, "HSE06-D3(BJ)": -0.3, "ωB97M-V": -0.28}, {"member": "amorphous Al₂O₃ with 7.2 F per nm²", "note": "F* + SiBr₄ → Br* + SiFBr₃. It's on the prepared surface, which can rebuild to a lower form. Its own record lists a doubt.", "r²SCAN+rVV10": -0.3, "HSE06-D3(BJ)": -0.31, "rev-vdW-DF2": -0.22, "RPBE": -0.14, "ωB97M-V": -0.32}, {"member": "amorphous HfF₄", "note": "F* + SiBr₄ → Br* + SiFBr₃. Its own record lists a doubt.", "r²SCAN+rVV10": -0.38, "HSE06-D3(BJ)": -0.34, "rev-vdW-DF2": -0.26, "RPBE": -0.08, "ωB97M-V": -0.37}, {"member": "amorphous HfO₂ with 6.7 F per nm²", "note": "F* + SiBr₄ → Br* + SiFBr₃. The whole face can rebuild to a lower form. The surfaces before and after are each in the lowest form that was found with the ligand on that atom, and not the path's own. Any moves count from a rebuilt surface, 0.21 eV below the prepared one in r²SCAN+rVV10, in which the Hf atom has 5 F and 1 O as neighbours. An O and an F beside that atom have traded sites. Its own record lists a doubt.", "r²SCAN+rVV10": -0.38, "rev-vdW-DF2": -0.32, "RPBE": -0.2, "HSE06-D3(BJ)": -0.46, "ωB97M-V": -0.39}, {"member": "fluorinated bixbyite In₂O₃(111), with 3.4 F per nm²", "note": "F* + SiBr₄ → Br* + SiFBr₃. Its own record lists a doubt. ", "r²SCAN+rVV10": -1.12, "HSE06-D3(BJ)": -1.22, "rev-vdW-DF2": -1.02, "RPBE": -0.77, "ωB97M-V": -1.14}, {"member": "fluorinated monoclinic HfO₂(-111), with 18.3 F per nm²", "note": "F* + SiBr₄ → Br* + SiFBr₃. It's on the prepared surface, which can rebuild to a lower form. The surface after is in the lowest form that was found with the ligand on that atom, and not the path's own. Its own record lists a doubt.", "r²SCAN+rVV10": -0.08, "rev-vdW-DF2": -0.01, "RPBE": 0.19, "HSE06-D3(BJ)": -0.13, "ωB97M-V": -0.12}, {"member": "fluorinated monoclinic ZrO₂(-111), with 18.0 F per nm²", "note": "F* + SiBr₄ → Br* + SiFBr₃. It's on the prepared surface, which can rebuild to a lower form. The surface after is in the lowest form that was found with the ligand on that atom, and not the path's own. Its own record lists a doubt.", "r²SCAN+rVV10": -0.13, "rev-vdW-DF2": -0.05, "RPBE": 0.15, "HSE06-D3(BJ)": -0.15, "ωB97M-V": -0.11}, {"member": "fluorinated wurtzite ZnO(10-10), with 11.9 F per nm²", "note": "F* + SiBr₄ → Br* + SiFBr₃. It's on the prepared surface, which can rebuild to a lower form. The surface after is in the lowest form that was found with the ligand on that atom, and not the path's own. r²SCAN+rVV10 chose that product, and in RPBE the path's own is lower. Its own record lists a doubt.", "r²SCAN+rVV10": -1.32, "rev-vdW-DF2": -1.2, "RPBE": -0.95, "HSE06-D3(BJ)": -1.34, "ωB97M-V": -1.3}, {"member": "fluorinated α-Al₂O₃(0001), with 10.2 F per nm²", "note": "F* + SiBr₄ → Br* + SiFBr₃. It's on the prepared surface, which can rebuild to a lower form. Its own record lists a doubt.", "r²SCAN+rVV10": -0.35, "HSE06-D3(BJ)": -0.38, "rev-vdW-DF2": -0.28, "RPBE": -0.19, "ωB97M-V": -0.38}, {"member": "fluorinated α-Al₂O₃(0001), with 15.3 F per nm²", "note": "F* + SiBr₄ → Br* + SiFBr₃. The surface after is in the lowest form that was found with the ligand on that atom, and not the path's own. Its own record lists a doubt.", "r²SCAN+rVV10": 0.89, "rev-vdW-DF2": 0.92, "RPBE": 1.16, "HSE06-D3(BJ)": 0.76, "ωB97M-V": 0.8}, {"member": "fluorinated β-Ga₂O₃(010), with 11.6 F per nm²", "note": "F* + SiBr₄ → Br* + SiFBr₃. It's on the prepared surface, which can rebuild to a lower form. The surface after is in the lowest form that was found with the ligand on that atom, and not the path's own. Its own record lists a doubt.", "r²SCAN+rVV10": -1.14, "rev-vdW-DF2": -1.07, "RPBE": -0.85, "HSE06-D3(BJ)": -1.19, "ωB97M-V": -1.12}, {"member": "α-AlF₃(01-12) at its fivefold site", "note": "F* + SiBr₄ → Br* + SiFBr₃. Once the gas had left, the ligand moved to another atom. A first search with the ligand held on the reacting atom put it 0.7 eV higher in r²SCAN+rVV10.", "r²SCAN+rVV10": -0.17, "HSE06-D3(BJ)": -0.17, "rev-vdW-DF2": -0.1, "RPBE": 0.02, "ωB97M-V": -0.21}, {"member": "α-AlF₃(01-12) at its sixfold site", "note": "F* + SiBr₄ → Br* + SiFBr₃. Its own record lists a doubt.", "r²SCAN+rVV10": -0.17, "HSE06-D3(BJ)": -0.17, "rev-vdW-DF2": -0.1, "RPBE": 0.02, "ωB97M-V": -0.21}, {"member": "α-AlF₃(01-12) with one added AlF₃ unit", "note": "F* + SiBr₄ → Br* + SiFBr₃. The surface after is in the lowest form that was found with the ligand on that atom, and not the path's own. Its own record lists a doubt.", "r²SCAN+rVV10": -0.19, "rev-vdW-DF2": -0.12, "RPBE": -0.12, "HSE06-D3(BJ)": -0.17, "ωB97M-V": -0.22}, {"member": "β-ZrF₄(-111)", "note": "F* + SiBr₄ → Br* + SiFBr₃.", "r²SCAN+rVV10": -0.28, "HSE06-D3(BJ)": -0.24, "rev-vdW-DF2": -0.18, "RPBE": -0.08, "ωB97M-V": -0.23}, {"member": "β-ZrF₄(100)", "note": "F* + SiBr₄ → Br* + SiFBr₃. The surface after is in the lowest form that was found with the ligand on that atom, and not the path's own. Its own record lists a doubt.", "r²SCAN+rVV10": -0.31, "rev-vdW-DF2": -0.2, "RPBE": -0.04, "HSE06-D3(BJ)": -0.27, "ωB97M-V": -0.26}], "agreement": {"margin": 0.03, "all methods but RPBE": {"on_each_member's_sign": {"agree": 21, "disagree": 0, "too_close_to_tell": 2}, "on_each_pair's_order": {"agree": 210, "disagree": 6, "too_close_to_tell": 37}}, "all methods": {"on_each_member's_sign": {"agree": 16, "disagree": 3, "too_close_to_tell": 4}, "on_each_pair's_order": {"agree": 199, "disagree": 14, "too_close_to_tell": 40}}, "rev-vdW-DF2 against r²SCAN+rVV10": {"on_each_member's_sign": {"agree": 21, "disagree": 0, "too_close_to_tell": 2}, "on_each_pair's_order": {"agree": 227, "disagree": 0, "too_close_to_tell": 26}, "mean_difference": 0.0935, "mean_absolute_difference_as_percent_of_the_mean_size": 18.6, "mean_absolute_difference_in_changes_between_members_as_percent_of_their_mean_size": 9.3}, "HSE06-D3(BJ) against r²SCAN+rVV10": {"on_each_member's_sign": {"agree": 23, "disagree": 0}, "on_each_pair's_order": {"agree": 219, "disagree": 4, "too_close_to_tell": 30}, "mean_difference": -0.0183, "mean_absolute_difference_as_percent_of_the_mean_size": 9.2, "mean_absolute_difference_in_changes_between_members_as_percent_of_their_mean_size": 12.9}, "ωB97M-V against r²SCAN+rVV10": {"on_each_member's_sign": {"agree": 23, "disagree": 0}, "on_each_pair's_order": {"agree": 224, "disagree": 0, "too_close_to_tell": 29}, "mean_difference": -0.0135, "mean_absolute_difference_as_percent_of_the_mean_size": 6.0, "mean_absolute_difference_in_changes_between_members_as_percent_of_their_mean_size": 7.5}, "RPBE against r²SCAN+rVV10": {"on_each_member's_sign": {"agree": 16, "disagree": 3, "too_close_to_tell": 4}, "on_each_pair's_order": {"agree": 213, "disagree": 7, "too_close_to_tell": 33}, "mean_difference": 0.258, "mean_absolute_difference_as_percent_of_the_mean_size": 51.5, "mean_absolute_difference_in_changes_between_members_as_percent_of_their_mean_size": 18.4}}}]}